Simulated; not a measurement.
{"formula": "KF", "space_group": "Fm-3m", "property": "dielectric response", "method": {"name": "r²SCAN perturbation theory, at 0 K", "program": "our DFT code", "known_error": "In our tests against measurements, in r²SCAN, electronic permittivities of main-group and closed-shell compounds were typically 4% too high (65 crystals), and static ones under 20 were 4% off (85, mostly measured at room temperature)."}, "notes": ["The indices and the reflectance, at normal incidence, hold well below the gap and above the vibrations, and the polarisability is by Clausius and Mossotti's relation.", "The listed frequencies are harmonic, at Γ and transverse, with each degenerate set given once. Stability away from Γ wasn't calculated.", "The remaining notes are on the crystal's structure and ground state.", "The gap of a halide in r²SCAN is typically 25 to 35% too narrow, by our tests."], "caution": "The crystal's structure or ground state is in some doubt; see the notes after the results.", "values": {"static_permittivity": 5.43, "electronic_permittivity": 1.93, "ionic_permittivity": 3.5, "refractive_index": 1.39, "principal_refractive_indices": [1.391, 1.391, 1.391], "birefringence": 0.0, "reflectance_below_the_gap": 0.027, "electronic_polarisability_Å3_per_formula_unit": 2.13, "static_permittivity_tensor": [[5.43, 0, 0], [0, 5.43, 0], [0, 0, 5.43]], "electronic_permittivity_tensor": [[1.93, 0, 0], [0, 1.93, 0], [0, 0, 1.93]], "born_charges_e": [{"site": "K", "mean": 1.13}, {"site": "F", "mean": -1.13}], "infrared_active_frequencies_cm-1": [193], "permittivity_that_each_adds": [3.5], "other_optical_frequencies_cm-1": [], "highest_polar_longitudinal_frequency_cm-1": 324}, "measured": ["The measured highest infrared-active phonon that isn't an LO mode is 191 cm⁻¹, by far-infrared transmission, on a film (Fuller, thesis, 1965).", "The measured static permittivity is 5.11, at 4.2 K (quoted by Li, Journal of Physical and Chemical Reference Data, 1976).", "The measured electronic permittivity is 1.85 (quoted by Onishi and Fu, arXiv:2406.06783, 2024).", "The measured refractive index is 1.362 (quoted by Fleischer et al., U.S. Geological Survey Bulletin 1627, 1984).", "A measured frequency includes anharmonicity, which a harmonic one leaves out, and a mode that the measurement doesn't see can lie higher.", "A static permittivity can change greatly with temperature where a phonon is soft.", "An index that is measured with visible or near-infrared light lies above its long-wavelength limit, and the more so the nearer the light is to the gap.", "Measured: electronic permittivity 1.85.", "Measured: electronic permittivity 1.85 (square of refractive index).", "Measured: highest zone-centre phonon 185.8 cm⁻¹.", "Measured: refractive index 1.352 (cubic).", "Measured: static permittivity 5.51 (NaCl structure, 300 K, 500 Hz to 20 MHz).", "Measured: static permittivity 5.5 (table mostly at 300 K).", "Measured: zone-centre LO phonon 326 cm⁻¹ (cubic)."], "structure": {"cell": {"a": 5.318}, "sites": [["K", "4a", 0, 0, 0], ["F", "4b", 0.5, 0.5, 0.5]], "relaxed_in": "r²SCAN", "starting_structure": "a measured one from the Crystallography Open Database"}, "ground_state": {"method": "r²SCAN", "program": "our DFT code", "energy_above_hull_meV_per_atom": 0, "magnetic_order": "none"}, "notes_on_the_results": {"notes": ["The ions' part of the static permittivity comes from the vibration at 193 cm⁻¹, whose kinetic energy is 67% F and 33% K.", "The structure's symmetry forbids piezoelectricity.", "The remaining notes are on the crystal's structure and ground state.", "Only estimates put some other structures of this formula higher, so one may still be lower. They rest partly on a stored DFT result in ABINIT's r²SCAN, shifted by a fit to the scale of our DFT code's r²SCAN, and partly on a structure that a learned potential relaxed, and DFT didn't."]}, "run_times": {"this_property": ["Our DFT code, r²SCAN DFPT Γ-point phonons, permittivity and Born charges with their ground state (2 atoms, 6×6×6 k-mesh, further k-points of its own for the field's response): 5 s on 4 vCPUs (AMD EPYC)."]}}